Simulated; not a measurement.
{"formula": "Ga2AlSb3", "space_group": "I-4m2", "property": "point defect", "of": {"defect": "C on Sb's site", "site": ["Sb", "4f", 0, 0.5, 0.584]}, "method": {"name": "HSE06 supercell at one k-point, with the atoms held where r²SCAN+rVV10 left them after a search in PBEsol, and corrected for its size", "program": "VASP 6.6.1, with our DFT code for the band gap and the permittivities, and pydefect 0.10.1 for the correction", "known_error": "Only two deep acceptors' levels were checked, which were 0.06 and 0.13 eV deeper than measured."}, "notes": ["Only the nearest neighbours are listed, so longer bonds may be left out.", "A shallow level's depth isn't the hybrid's own, since the model takes its mass and permittivity from the study in r²SCAN.", "The remaining notes are on the crystal's structure and ground state.", "Without spin–orbit coupling, a narrow gap in r²SCAN+rVV10 of a compound of Sb, Te, Hg or Tl can be too wide as well as too narrow.", "With spin–orbit coupling a gap in r²SCAN+rVV10 is usually too narrow, so it needn't be nearer the real one than the gap without."], "caution": "Some of these results are doubtful; see the notes after them.", "structure": {"cell": {"a": 4.329, "c": 18.37}, "sites": [["Ga", "4e", 0, 0, 0.3328], ["Al", "2a", 0, 0, 0], ["Sb", "2c", 0, 0.5, 0.25], ["Sb", "4f", 0, 0.5, 0.584]], "relaxed_in": "r²SCAN+rVV10", "starting_structure": "a guess, made by putting other elements into another crystal's structure, and relaxing or resizing it with learned potentials"}, "values": {"host_band_gap_eV": 1.18, "stable_charges": [0, -1], "transition_levels": [{"charges": "0/-1", "above_valence_band_eV": 0.02, "below_conduction_band_eV": 1.16, "kind": "shallow acceptor"}]}, "ground_state": {"method": "r²SCAN+rVV10", "program": "our DFT code", "energy_above_hull_meV_per_atom": 3, "magnetic_order": "none"}, "notes_on_the_results": {"notes": ["Charges from +1 to −1 were calculated, in a supercell of 54 atoms whose images lie 13.0 Å apart. There, at one mean-value k-point, away from Γ, VASP relaxed nine defect structures with PBEsol, and then, with r²SCAN+rVV10, the best at each charge that the defect held. A relaxation stops, often at its first step in the second functional, once it is predicted to gain under 4 meV more in the first or 8 meV in the second, and that gain is counted. One that runs out of steps may have up to 50 meV left. The size correction (after Kumagai and Oba) uses a static permittivity of 14.3 to 14.4 by axis. Of two sites it is on the one that is lowest at a charge of −1, by 0.52 eV in PBEsol. Its other charges were started only there, and on another site its levels may differ.", "VASP then ran HSE06 on two of the defect's structures and on the perfect cell, with the atoms held. Those are the states that were stable in r²SCAN or might become so, and the hybrid hasn't tested any other charge. The valence-band top is the perfect cell's highest level, moved by r²SCAN's step from its k-point to the true top, and the gap of 1.2 eV is HSE06's by our DFT code. These values leave out spin–orbit coupling, which narrows the ground state's gap by 0.21 eV.", "As the Fermi level rises through the gap, the defect's charge goes from 0 to −1. (0/−1) is shallow: no deeper state of its hole was found, and a hydrogen-like model with a calculated band mass of 0.27 free-electron masses binds it by roughly 0.018 eV. No positive state was found to be stable in the gap.", "Counting from the valence-band top, the study from r²SCAN+rVV10's energies, in the same gap, has (0/−1) shallow, about 0.018 eV from the valence-band top by a hydrogen-like model.", "At a charge of −1, it has 2 Al at 2.05 Å and 2 Ga at 2.11 Å, where Sb had 2 Ga at 2.65 Å and 2 Al at 2.66 Å.", "In HSE06 some of the charge is in a band at a charge of 0, so that state is left out.", "These further numbers aren't settled. A state at a charge of 0 isn't counted, since some of the charge is in a band. If it is counted, then by HSE06's own states, at 0 and −1, (0/−1) lies 0.12 eV above the valence-band top. The energy of so spread a hole depends on the cell. At its one k-point, the perfect crystal's highest filled level lies 0.13 eV below the valence-band top, and the hole gains up to 0.08 eV by exchange with itself."]}, "run_times": {"this_property": ["Our DFT code, r²SCAN single point, 2 runs (6 atoms): 6 s (64 k-points) and 9 s (243 k-points) on 4 vCPUs (AMD EPYC).", "Our DFT code, r²SCAN single point with band energies, 3 runs (6 atoms, 147 k-points): from 7 s (bands at 4 k-points) to 14 s (bands at 92 k-points) on 4 vCPUs (AMD EPYC), summing to 29 s.", "Our DFT code, HSE06 single point with band energies (6 atoms, 147 k-points, bands at 3 k-points): 72 s on 16 vCPUs (AMD EPYC).", "Our DFT code, r²SCAN DFPT Γ-point phonons, permittivity and Born charges with their ground state (6 atoms, 147 k-points, 1,176-point k-mesh for the density and further k-points of its own for the field's response): 53 s on 16 vCPUs (AMD EPYC).", "pydefect, finite-size charge corrections, 9 runs: 2 to 3 s each on 4 vCPUs, summing to 19 s.", "Its runs, timed or not, include those on the perfect crystal, and the semilocal search for the defect's structures."]}}